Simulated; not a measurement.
{"formula": "LaRuAl4Ge2", "space_group": "P4/mmm", "property": "optical response and colour of a metal", "method": {"name": "r²SCAN", "program": "dft", "known_error": "In our tests on 21 metals, its reflectance near 633 nm missed the measured one by 4 percentage points in the median, but by 19 to 28 in copper, TiN and AuAl₂, and in an earlier test by 38 in VN."}, "notes": ["The spectrum is that of independent particles, without local fields or spin–orbit coupling. The free electrons' damping isn't calculated, but taken as 0.1 eV. The transitions between bands are smeared by 0.1 eV, and their lifetimes, which would smooth peaks and dips, are left out.", "A reflectance is a flat surface's at normal incidence, and the colour is that of its mirror reflection in daylight. They and ε are means over polarisations. The film is free-standing and has that mean ε, and the sunlight is AM1.5G. The sphere is far smaller than the wavelength, and a value for a range is a mean over photon energy.", "r²SCAN misplaces the f levels of La, so the transitions from or to them are unreliable.", "The lowest plasmon is taken as the first energy at which ε₁ rises through zero with an ε₂ under 2, or under 5 if that zero is sharp. The strongest peak of energy loss can lie far higher. Over 8 eV ε₁ often grazes zero, so the plasmon can be many eV wide, and another zero could have counted. Its energy hasn't been tested against measurement."], "values": {"unscreened_plasma_energy_of_free_electrons_eV": 3.09, "least_unscreened_plasma_energy_over_polarisations_eV": 2.28, "polarisation_of_plasmon_and_onset": "across c", "lowest_plasmon_eV": 15.48, "interband_onset_eV": null, "reflectance_percent": {"450 nm": 52, "550 nm": 53, "633 nm": 55, "650 nm": 56}, "permittivity_at_633_nm": {"ε1": 1.3, "ε2": 24}, "interband_ε2": {"0.5 eV": 41, "0.75 eV": 34, "1 eV": 39, "1.25 eV": 35, "1.5 eV": 29, "2 eV": 23, "3 eV": 16, "5 eV": 9.0}, "colour_CIELAB": {"L*": 78, "a*": 1, "b*": 2, "C*": 2}, "sunlight_absorbed_by_an_opaque_piece_percent": 43, "daylight_through_a_10_nm_film_percent": 21, "width_of_hyperbolic_range_eV": 0.0, "absorption_of_a_small_sphere_in_water_um2_per_um3": {"400 to 700 nm": 13, "700 to 1350 nm": 4.3}, "mean_interband_ε2_from_800_to_2500_nm": 36}, "structure": {"cell": {"a": 4.232, "c": 8.409}, "sites": [["La", "1a", 0, 0, 0], ["Ru", "1b", 0, 0, 0.5], ["Al", "4i", 0, 0.5, 0.3409], ["Ge", "2h", 0.5, 0.5, 0.1467]], "relaxed_in": "r²SCAN", "starting_structure": "a calculated one, made by putting other elements into a structure from the Materials Project or the Crystallography Open Database and relaxing it with the learned potential PET-OMat"}, "ground_state": {"method": "r²SCAN", "program": "dft", "energy_above_hull_meV_per_atom": 32, "magnetic_order": "none"}, "notes_on_the_results": {"notes": ["The free electrons' plasma energy is 3.09 eV (3.4 across c and 2.3 along c). The plasmon is given for light polarised across c, where the crystal conducts best. That polarisation's ε₁ first rises through zero at 0.56 eV, but with an ε₂ of 50 that is too damped to count as a plasmon. The lowest zero that is sharp, or has little loss, is the plasmon at 15.48 eV.", "Up to 8 eV, the mean ε₂ of the transitions between bands has a local peak of 9.1 at 6.1 eV. For light polarised across c, the ε₂ of the transitions between bands is already over 1 at 0.3 eV, the lowest energy that is looked at, so no onset is given. A clear window, in which it stays under 1 just above the plasmon, is looked for only where the plasmon lies under 5 eV.", "At 633 nm, by axis, ε is 2.1 + 22i across c and −0.23 + 27i along c. Depending on the polarisation, it reflects 54% across c and 58% along c, a contrast of 4 points.", "The absorption of a small sphere of it in water has no strong, clear peak between 0.5 and 5 eV, but rises to 58 μm² per μm³ by 5 eV. The sphere's plasmon needs ε₁ near −3.5 and a small ε₂.", "From 2.52 eV to 2.90 eV, ε₁ is negative for one polarisation and positive for another, and that is the widest of several such stretches. But to count as hyperbolic it has to be larger in size than ε₂ in both, and no such range is 0.05 eV wide. Within that stretch it comes nearest at 2.62 eV, where ε is 1.2 + 17i across c and −1.7 + 22i along c."]}, "run_times": {"this_property": ["r²SCAN single point with independent-particle optics (8 atoms, 384 k-points, 192-point k-mesh for the optics, 96 bands, k·p interpolation between the k-points): 56 s on 4 vCPUs (AMD EPYC)."]}}